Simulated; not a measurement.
{"formula": "Cd4Te3Se", "space_group": "P-43m", "property": "point defect", "of": {"defect": "interstitial Te"}, "method": {"name": "r²SCAN+rVV10 supercell at one k-point, searched from several starting structures in PBEsol, corrected for its size, and set against HSE06's band edges", "program": "VASP 6.6.1, with our DFT code for the band edges and the permittivity, and pydefect 0.10.1 for the correction", "known_error": "This sort of defect wasn't checked systematically, but donors' levels deeper than 0.1 eV were 0.4 eV from measured ones on average, and anion vacancies' 0.6 eV; formation energies were 0.5 eV off for Schottky and Frenkel pairs, nearly all in halides, and a like calculation of neutral oxygen vacancies was 0.8 eV off."}, "notes": ["Charges from +4 to −2 were calculated, in a supercell of 48 atoms whose images lie 11.1 Å apart. There, at one mean-value k-point, away from Γ, VASP relaxed 33 defect structures with PBEsol, and then, with r²SCAN+rVV10, the best at each charge that the defect held. A relaxation stops, often at its first step in the second functional, once it is predicted to gain under 4 meV more in the first or 8 meV in the second, and that gain is counted. One that runs out of steps may have up to 50 meV left. The size correction (after Kumagai and Oba) uses a static permittivity of 10.5.", "The remaining notes are on the crystal's structure and ground state.", "Without spin–orbit coupling, a narrow gap in r²SCAN+rVV10 of a compound of Sb, Te, Hg or Tl can be too wide as well as too narrow.", "With spin–orbit coupling a gap in r²SCAN+rVV10 is usually too narrow, so it needn't be nearer the real one than the gap without."], "caution": "Some of these results are doubtful; see the notes after them.", "structure": {"cell": {"a": 6.414}, "sites": [["Cd", "4e", 0.2409, 0.2409, 0.2409], ["Te", "3c", 0, 0.5, 0.5], ["Se", "1a", 0, 0, 0]], "relaxed_in": "r²SCAN+rVV10", "starting_structure": "an ordered model of a disordered alloy, made by putting other elements into a structure from the Materials Project or the Crystallography Open Database and relaxing it with the learned potential PET-OMat"}, "values": {"host_band_gap_eV": 1.44, "stable_charges": [2, 1, 0], "transition_levels": [{"charges": "+2/+1", "above_valence_band_eV": 0.13, "below_conduction_band_eV": 1.31}, {"charges": "+1/0", "above_valence_band_eV": 0.29, "below_conduction_band_eV": 1.15}], "formation_energy_with_fermi_level_at_valence_band_top_eV": {"+4": 1.94, "+3": 1.72, "+2": 1.22, "+1": 1.35, "0": 1.64, "-1": 3.9}, "formation_energy_with_fermi_level_in_mid_gap_eV": 1.64, "growth_for_these_energies": {"favours_the_defect": "most", "chemical_potentials_from_elements_at_0_K_eV": {"Te": 0.0}, "in_equilibrium_with": ["the phases into which the crystal would decompose, in its place", "elemental Te"]}, "opposite_growth": {"chemical_potentials_from_elements_at_0_K_eV": {"Te": -1.03}, "in_equilibrium_with": ["the phases into which the crystal would decompose, in its place", "elemental Cd", "solid CdSe from the Materials Project"], "adds_to_formation_energy_eV": 1.03}, "unpaired_electrons": {"+2": 0, "+1": 1, "0": 0}, "capture_of_a_carrier": {"charge_before": 1, "captures": "electron", "zero_phonon_line_eV": 1.15, "relaxation_energy_eV": 0.26, "mean_phonon_energy_meV": 15, "huang_rhys_factor": 16.8, "classical_barrier_to_nonradiative_capture_eV": 0.78, "emission_peak_if_radiative_eV": 0.9, "emission_width_at_300_K_eV": 0.28}}, "ground_state": {"method": "r²SCAN+rVV10", "program": "our DFT code", "energy_above_hull_meV_per_atom": 11, "magnetic_order": "none"}, "notes_on_the_results": {"notes": ["Aligned by the mean electrostatic potential, HSE06's valence-band top lies 0.23 eV below r²SCAN+rVV10's, and its conduction-band bottom 0.21 eV above r²SCAN+rVV10's, whose gap is 1.01 eV with the supercell's settings. These values leave out spin–orbit coupling, which narrows the ground state's gap by 0.23 eV. Unless it is said below, a deep level stays put while those edges move, so its depth changes by that edge's shift.", "At a charge of 0, it has 1 Se at 2.55 Å and 2 Cd at 2.78 to 2.84 Å, and one Se atom has moved 1.5 Å away from it. At a charge of +1, with one unpaired electron and 67% of the atoms' spin on one Te and one Se, it has 1 Se at 2.49 Å and 2 Cd at 2.87 to 2.95 Å, and one Se atom has moved 1.6 Å away from it. At a charge of +2, it has 1 Cd at 2.80 Å and 2 Te at 2.81 Å, and one Cd atom has moved 1.5 Å away from it.", "At a charge of +4 it or the atoms near it can rearrange, but the best such structure that was found misses being stable by 0.72 eV where it comes nearest: it has 6 Te at 3.05 to 3.10 Å and 4 Cd at 3.28 to 3.35 Å.", "These energies put the crystal 11 meV per atom above its competing phases of other formulas, which is within the functional's error, so it is taken as level with them, which narrows the chemical potentials' range or fixes them.", "At a charge of +1 the defect can capture an electron from the conduction-band bottom, which frees 1.15 eV. The atoms then move, by 5.1 amu^½ Å in mass-weighted distance, and give 0.26 eV to phonons, so the emission peaks at 0.90 eV. Of that relaxation, 0.07 eV is the correction for the cell's size, mostly for the ions' polarisation beyond it. The motion and its forces are only those within the cell. By the forces that set off that motion, the phonons' mean energy is 15 meV, and so the Huang–Rhys factor is 17. That makes the band 0.15 eV wide at half its height in the cold, and 0.28 eV at 300 K. The two states' parabolas cross 0.78 eV up, which is the classical barrier to capture without light. Any error in HSE06's gap passes into these energies. Stiff modes rule the phonons' mean energy, so the Huang–Rhys factor is a lower bound. In our tests in GaN, this method's emission peaks were 0.15 to 0.9 eV too low.", "That near the valence-band top, and at so high a charge, (+2/+1) may not lie in the gap at all, given the error of the correction for the cell's size.", "With the Fermi level at the valence-band top, the formation energy is 6.46 eV at a charge of −2. By these runs that charge is never stable, and in a larger cell the defect may not keep it.", "At a charge of +3, where it isn't stable, the last carriers may be the band's own, which only so small a cell holds near the defect. The size correction reaches 3.0 eV, so the energy at a charge of +4 and +3 is less sure. The level (+2/+1) lies inside r²SCAN's own valence band, and would leave the gap if it moved with that edge to HSE06's. The charge +1 is stable by only 0.08 eV, which is within this method's error, so it may not be stable at all. Each charge's spin was chosen in PBEsol, at a k-point that splits degenerate levels, so a higher one may be the true one. Only its likeliest places were calculated, so a lower one may have been missed. Only the nearest neighbours are listed, so longer bonds may be left out.", "Another form of this crystal is 3 meV per atom lower, so this one may be unstable to a distortion that this supercell can't hold."]}, "run_times": {"this_property": ["Our DFT code, r²SCAN single point, 2 runs (8 atoms): 7 s (32 k-points) and 11 s (128 k-points) on 4 vCPUs (AMD EPYC).", "Our DFT code, r²SCAN single point with band energies, 3 runs (8 atoms): from 4 s (32 k-points, bands at 2 k-points) to 10 s (5×5×5 k-mesh, bands at 4 k-points) on 4 vCPUs (AMD EPYC), summing to 21 s.", "Our DFT code, HSE06 single point (8 atoms, 54 k-points): 25 s on 16 vCPUs (AMD EPYC).", "Our DFT code, r²SCAN DFPT Γ-point phonons, permittivity and Born charges with their ground state (8 atoms, 5×5×5 k-mesh, 7×7×7 k-mesh for the density and further k-points of its own for the field's response): 68 s on 16 vCPUs (AMD EPYC).", "pydefect, finite-size charge corrections, 32 runs: 2 to 3 s each on 4 vCPUs, summing to 77 s.", "Its runs, timed or not, include those on the perfect crystal, and any on an element, but not those behind its hull of competing phases."]}}